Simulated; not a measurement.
{"formula": "Ni15Zn4Ge", "space_group": "P4/mmm", "property": "Bader charges", "method": {"name": "r²SCAN, with Bader's analysis of the density", "program": "our DFT code", "known_error": "In our tests on over 100 crystals, our DFT code's and VASP's mean charges of an element differed by 0.01 e in the median, and by about 0.3 e at most, in perchlorates, where our DFT code's match a calculation with all the electrons."}, "notes": ["A Bader charge is not an oxidation state: in a salt it's usually smaller, and in an alloy it also counts how the atoms share the space.", "Our own script averages the atoms' charges, and gives any maximum of the density on a bond between two like atoms of a non-metal or metalloid to those atoms.", "Electrons between the atoms, as in an electride, count as an atom's unless the density has a maximum there.", "The remaining notes are on the crystal's structure and ground state.", "r²SCAN can give a metal moments that are too large, or that the real one lacks, and can choose the wrong order."], "values": {"mean_charges_e": {"Ni": -0.1, "Zn": 0.32, "Ge": 0.22}, "mean_basin_volumes_Å3": {"Ni": 11.1, "Zn": 10.4, "Ge": 12.2}}, "structure": {"cell": {"a": 3.537, "c": 17.626}, "sites": [["Ni", "1a", 0, 0, 0], ["Ni", "2e", 0, 0.5, 0.5], ["Ni", "2g", 0, 0, 0.1995], ["Ni", "2g", 0, 0, 0.4], ["Ni", "4i", 0, 0.5, 0.0994], ["Ni", "4i", 0, 0.5, 0.3001], ["Zn", "2h", 0.5, 0.5, 0.2005], ["Zn", "2h", 0.5, 0.5, 0.4], ["Ge", "1c", 0.5, 0.5, 0]], "relaxed_in": "r²SCAN", "starting_structure": "a calculated one from the Alexandria database"}, "ground_state": {"method": "r²SCAN", "program": "our DFT code", "energy_above_hull_meV_per_atom": 19, "magnetic_order": "ferromagnetic"}, "run_times": {"this_property": ["Our DFT code, r²SCAN single point with Bader charges (20 atoms, 1,014 k-points, spin-polarised): 2.5 min on 16 vCPUs (Intel Xeon)."]}}